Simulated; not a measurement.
{"formula": "Rb2CuVS4", "space_group": "Fddd", "property": "the gap in a hybrid whose exact exchange follows the crystal's screening at every distance", "method": {"name": "a range-separated dielectric-dependent hybrid, starting from the crystal as relaxed in r²SCAN+rVV10", "program": "dft", "run_in": "DD-RSH-CAM with spin–orbit coupling", "in_general": "DD-RSH-CAM (Chen et al., 2018, Phys. Rev. Materials 2, 073803) has full exact exchange at short range, and at long range a share 1/ε∞, by r²SCAN. Elements beyond Ni bring spin–orbit coupling, except beside some lanthanides. Zero-point motion is omitted. On 37 semiconductors without O or Cu, at measured cells, its mean error was 0.16 eV, and plain HSE06's 0.22. Many oxides' gaps are 0.5 to 1 eV too wide. The DFT code gives the permittivity, the screening and the levels. Our own scripts fit the range, and find the band edges, taking levels between the k-mesh's points from a like hybrid of shorter range.", "caveats": ["Where a band edge is made of d levels whose shell isn't full, DD-RSH-CAM's gap can be far too wide: by 1 to 3 eV in the monoxides from MnO to NiO (Liu et al., 2020, J. Phys.: Condens. Matter 32, 015502). In our tests it is 0.7 eV too wide in TiO₂, whose shell is empty, and in LiCoO₂, whose cobalt has no moment, it is 6.5 eV where HSE06 gives 4.2. In our tests DD-RSH-CAM gives Cu₂O its measured gap, but makes those of CuCl, CuBr and CuI 0.5 to 0.8 eV too wide."]}, "notes": ["Where a band edge is made of d levels whose shell isn't full, DD-RSH-CAM's gap can be far too wide: by 1 to 3 eV in the monoxides from MnO to NiO (Liu et al., 2020, J. Phys.: Condens. Matter 32, 015502). In our tests it is 0.7 eV too wide in TiO₂, whose shell is empty, and in LiCoO₂, whose cobalt has no moment, it is 6.5 eV where HSE06 gives 4.2. In our tests DD-RSH-CAM gives Cu₂O its measured gap, but makes those of CuCl, CuBr and CuI 0.5 to 0.8 eV too wide."], "caution": "Some of these results are doubtful; see the notes after them.", "values": {"band_gap_by_DD-RSH-CAM_in_eV": 3.47, "excess_of_the_least_direct_gap_over_the_band_gap_by_DD-RSH-CAM_in_eV": 0.28, "electronic_permittivity_by_r²SCAN": 4.53, "inverse_range_of_the_screening_in_Å⁻¹": 1.22}, "structure": {"origin_choice": 2, "cell": {"a": 5.405, "b": 13.221, "c": 23.186}, "sites": [["Rb", "16g", 0.125, 0.125, 0.4462], ["Cu", "8a", 0.125, 0.125, 0.125], ["V", "8b", 0.125, 0.125, 0.625], ["S", "32h", 0.1073, 0.2801, 0.9286]], "relaxed_in": "r²SCAN+rVV10", "starting_structure": "a measured one from the Crystallography Open Database"}, "notes_on_the_results": {"notes": ["The DFT code calculated the crystal as relaxed in r²SCAN+rVV10, with no atom moved, and made its orbitals self-consistent in the dielectric-dependent hybrid DD-RSH-CAM. Here its share of exact exchange falls from 100% at short range to 22.1% at long range, and the rest is PBE's. The share is half way down when two electrons are 0.39 Å apart.", "The share at long range is the inverse of the electronic permittivity, which by perturbation theory in r²SCAN is 4.53, the mean of the principal values 3.74, 4.04 and 5.82. One share is a rough description of screening that differs so much by direction.", "The inverse range, μ = 1.22 Å⁻¹, is fitted to the screening, as calculated at 1714 wavevectors in the random-phase approximation on r²SCAN's bands.", "Band gap in DD-RSH-CAM, with spin–orbit coupling: 3.47 eV, indirect, from a point near k = (0.5, 0, 0.17) to a point near k = (0, 0.67, 0). The least direct gap is 3.75 eV, at a point near k = (0.47, 0, 0). Without the coupling the band gap is 3.48 eV. The change that the coupling makes was found on a coarser k-mesh. Here k is in the reciprocal axes of the conventional cell."]}, "run_times": {"this_calculation": ["r²SCAN DFPT permittivity and Born charges with their ground state (16 atoms, 40 k-points, 40-point k-mesh for the density and further k-points of its own for the field's response): 20 s on 16 vCPUs (AMD EPYC).", "RPA@r²SCAN dielectric matrix at one q-point with its ground state (16 atoms, 3 k-points, 1,728 empty bands, 150 eV screening cutoff): 43 s on 16 vCPUs (AMD EPYC).", "DD-RSH-CAM single point (16 atoms, 40 k-points): 1.9 min on 32 vCPUs (AMD EPYC).", "DD-RSH-CAM single point (16 atoms, 15 k-points): 50 s on 16 vCPUs (AMD EPYC).", "DD-RSH-CAM's screened stand-in single point with band energies (16 atoms, 40 k-points, bands at 3 k-points): 1.8 min on 32 vCPUs (AMD EPYC).", "DD-RSH-CAM's screened stand-in single point with band energies (16 atoms, 15 k-points, bands at 7 k-points): 95 s on 16 vCPUs (AMD EPYC).", "r²SCAN+SOC single point with band energies (16 atoms, 20 k-points, with a search for the band edges over many further k-points): 16 s on 16 vCPUs (AMD EPYC).", "DD-RSH-CAM+SOC single point (16 atoms, 15 k-points): 7.5 min on 16 vCPUs (AMD EPYC).", "DD-RSH-CAM's screened stand-in+SOC single point with band energies (16 atoms, 15 k-points, bands at 4 k-points): 4.6 min on 32 vCPUs (AMD EPYC).", "Together these used 7.4 vCPU-hours."]}}